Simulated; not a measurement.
{"material": "amorphous SiO₂/largely crystalline HfO₂ with an oxide layer of 50% Sm and 50% Ti", "family": "dipole layers between amorphous silica and largely crystalline hafnia", "design": {"dopant": "Ti", "codopant": "Sm", "share": 50}, "added_cations_1e14_per_cm2": {"Sm": 3.63, "Ti": 3.63}, "method": "Learned potentials made this structure. NEP89 quenched the two films, and PET-MAD relaxed them, and then, with every mass set to 25 u, melted the middle of the stack at 5000 K, held it at 3200 K for 4.5 ps, cooled it to 1400 K in 9 ps and then to 100 K, and relaxed it. r²SCAN in our DFT code at 500 eV (PAW, Γ point, dipole correction) then relaxed it for up to 12 steps, towards 0.12 eV/Å. Atoms tagged 0 stayed where the potentials put them, and those tagged 2 moved as one body. The undoped stacks' and crystalline oxides' values were calculated beforehand in our DFT code, with the same PAW files. A threshold shift is the vacuum step of a blank, which is the same stack with a layer of HfO₂, less this stack's. The learned potential is poor for open 4f shells, so it melted Y in place of Sm, and only the DFT relaxation tells the two apart. There Sm is trivalent, with its 4f electrons held in the core, so their levels are left out of the gap.", "check_against_measurements": "This method missed its check: for six elements, differences between mean shifts were 0.32 V off, where 0.25 was allowed and predicting no change gives 0.44. That supports a large change's direction, and not its size. The other quantities are unchecked. No measured shift was compared for Sm. Measured with Ti alone, in other stacks: about +0.25 V for 1 nm of its oxide (Maeng et al., Applied Physics Letters 96, 082905, 2010).", "limits": "There is no silicon channel, gate metal or fixed charge, and the layer was put at the interface by hand. The potentials have no explicit long-range electrostatics. PET-MAD's energies favour large dipoles more than r²SCAN's do, so it probably exaggerates differences between layers. The slab's free faces can set its gap. The melt's height is fixed by an assumed volume for each oxide, which the added thickness mostly repeats.", "note": "This is one small glass. Its step scatters from glass to glass by 0.6 to 1.2 V, depending on the layer, so only the mean of many is a prediction. A state's shares are as our DFT code divides it among the atoms, and another division would give other shares.", "caution": "Some of these results are doubtful; see the notes after them.", "zero_of_the_shifts": "The blank only adds HfO₂ to HfO₂, which should shift nothing, yet its vacuum step lies 0.26 ± 0.05 V from that of the stack with no layer, for an unknown cause. So the zero of these shifts is unsure by about that much, and those from the blank were mostly more negative than the measured ones. This layer's mean shift is negative from the blank and positive from the stack with no layer, so the calculation doesn't show which way it moves a threshold.", "threshold_shift_of_all_cells_V": {"mean": -0.202, "standard_error": 0.065, "cells": 126, "mean_from_the_stack_with_no_layer": 0.062}, "r2SCAN": {"vacuum_step_hafnia_less_silica_eV": -1.444, "slab_gap_eV": 3.588, "highest_filled_state_shares": {"O": 0.95, "Si": 0.02, "Hf": 0.01, "Sm": 0.01, "Ti": 0.01}, "lowest_empty_state_shares": {"O": 0.21, "Si": 0.01, "Hf": 0.0, "Sm": 0.03, "Ti": 0.75}, "threshold_shift_V": 0.468, "largest_force_left_eV_per_angstrom": 0.032, "dopants": {"Sm": {"effective_coordination_number": 5.36, "oxygen_bond_angstrom": 2.327, "share_of_its_oxygens_on_Si": 0.45, "share_of_its_oxygens_on_Hf": 0.55}, "Ti": {"effective_coordination_number": 4.38, "oxygen_bond_angstrom": 1.865, "share_of_its_oxygens_on_Si": 0.5, "share_of_its_oxygens_on_Hf": 0.39}}, "Si_O_Si_bridges": 38, "oxygens_on_one_Si": 20, "O_O_bonds": 0}, "structure_from_the_learned_potentials": {"cell_angstrom": [10.5, 10.5, 29.0], "elements": "O O O O O O Si O Si Si Si O O O O O Si Si Si O O O O O O Si Si Si O O O Si O O O O Si O O O O Si O O O O Si Si O O Si Si O O Si O O O O O Si Si Si Si O O O Si O O O Si O O Hf O O Hf O Hf O O O Hf O Hf O O O O Hf O Hf Hf Hf Hf O O O O O O Hf O O O Hf O Hf O O O O Hf O O Hf Hf O O O Hf O O Hf O Hf O O O Hf Hf O O O Hf Hf O O O O Hf O O Sm Ti O O Sm O Sm Ti O O O Ti O Sm O O O O O O O Ti", "tags": "1011100110110100010100100110001000010111100100001000111100111110010101012111221222212211122121112112112221111211222212122112211221112212211122211111111111111111111111", "positions_angstrom": [[7.924, 2.452, 10.006], [5.072, 6.774, 6.409], [5.68, 5.906, 9.747], [7.386, 4.608, 11.286], [1.739, 7.773, 11.822], [7.881, 7.636, 6.071], [1.552, 8.604, 6.414], [6.275, 8.331, 10.855], [4.217, 5.227, 9.688], [4.148, 9.952, 6.246], [0.097, 10.124, 11.575], [3.417, 6.005, 10.85], [2.979, 3.093, 6.316], [8.411, 10.23, 15.239], [3.766, 5.393, 8.138], [9.77, 1.144, 8.503], [4.413, 2.364, 6.547], [4.697, 8.311, 14.415], [8.202, 1.289, 8.907], [4.077, 3.686, 10.07], [1.189, 4.68, 7.898], [5.832, 3.13, 6.239], [3.441, 8.793, 13.51], [2.469, 7.542, 7.278], [9.342, 5.638, 5.35], [1.897, 6.283, 11.278], [8.29, 0.948, 16.351], [9.357, 4.074, 5.797], [6.7, 7.83, 8.263], [0.802, 9.751, 7.278], [1.123, 6.445, 9.858], [0.252, 5.694, 8.759], [4.373, 0.968, 5.699], [9.897, 6.681, 7.758], [2.63, 5.498, 5.815], [8.126, 6.797, 10.128], [3.447, 0.871, 8.7], [9.982, 1.047, 12.104], [0.664, 10.098, 10.042], [5.718, 2.429, 11.512], [9.235, 5.875, 12.338], [7.42, 2.819, 6.519], [1.883, 1.278, 8.517], [1.286, 5.284, 19.876], [0.444, 3.66, 5.709], [4.423, 2.023, 8.136], [1.805, 4.212, 6.441], [0.62, 0.262, 8.517], [9.34, 9.064, 11.62], [3.784, 10.035, 7.839], [9.432, 7.019, 6.218], [6.34, 7.835, 6.685], [8.4, 3.644, 17.684], [9.73, 4.84, 9.76], [6.608, 7.213, 9.737], [1.395, 5.328, 12.509], [8.34, 2.939, 5.111], [7.462, 1.465, 7.452], [1.162, 7.57, 14.369], [3.782, 1.014, 10.299], [4.132, 2.42, 11.107], [8.716, 5.484, 10.835], [3.56, 4.43, 17.078], [3.541, 6.37, 6.864], [8.438, 3.956, 7.195], [7.705, 10.43, 9.623], [2.795, 9.296, 5.541], [7.216, 2.966, 11.376], [5.598, 9.187, 6.121], [1.112, 9.89, 12.845], [0.24, 7.899, 5.675], [1.9, 8.533, 13.223], [7.835, 3.104, 21.871], [3.162, 5.877, 17.695], [3.052, 6.645, 19.632], [8.094, 6.472, 18.266], [7.834, 10.105, 21.871], [3.996, 1.35, 22.368], [5.715, 7.308, 13.691], [1.331, 6.599, 23.463], [7.878, 1.352, 23.828], [10.363, 6.601, 22.069], [10.362, 3.101, 22.071], [8.35, 2.962, 19.633], [2.626, 4.85, 23.839], [1.331, 3.099, 23.464], [0.143, 4.657, 14.761], [1.659, 9.942, 16.148], [3.775, 1.539, 20.245], [7.878, 4.851, 23.826], [6.585, 3.098, 23.458], [1.389, 0.12, 18.925], [9.248, 4.85, 22.355], [10.248, 3.691, 16.704], [5.018, 3.0, 19.383], [7.083, 6.269, 19.944], [0.185, 1.35, 23.884], [9.1, 2.109, 15.522], [4.064, 0.542, 17.92], [5.439, 1.349, 23.889], [9.324, 1.266, 20.228], [7.194, 4.427, 15.212], [1.331, 10.098, 23.464], [0.184, 4.851, 23.885], [2.585, 6.603, 21.882], [3.312, 4.388, 15.524], [8.666, 1.12, 13.559], [9.046, 4.992, 20.219], [2.317, 1.096, 16.78], [10.361, 10.099, 22.072], [6.551, 4.424, 19.716], [0.268, 3.015, 18.628], [5.109, 10.099, 22.076], [6.585, 6.598, 23.457], [2.626, 1.353, 23.84], [5.438, 8.348, 23.889], [1.81, 3.458, 19.833], [9.248, 1.35, 22.356], [9.965, 8.414, 17.654], [2.583, 3.104, 21.88], [7.836, 6.603, 21.871], [10.183, 6.532, 19.041], [8.92, 6.879, 14.722], [2.626, 8.352, 23.837], [3.998, 8.349, 22.366], [6.398, 6.748, 16.385], [6.916, 4.905, 17.005], [5.438, 4.849, 23.889], [7.877, 8.351, 23.825], [9.29, 8.294, 20.17], [3.213, 10.098, 19.533], [9.951, 9.973, 19.156], [0.184, 8.348, 23.886], [5.109, 3.099, 22.076], [3.791, 4.62, 20.214], [6.585, 10.098, 23.458], [9.249, 8.349, 22.355], [7.926, 2.755, 12.815], [0.111, 5.596, 17.321], [3.861, 1.32, 15.568], [5.11, 6.598, 22.074], [3.996, 4.849, 22.367], [2.583, 10.106, 21.881], [2.946, 3.212, 18.103], [7.215, 5.835, 13.668], [5.064, 7.768, 17.381], [3.973, 7.685, 15.758], [3.457, 8.528, 18.081], [8.148, 8.239, 16.402], [6.646, 1.972, 19.359], [2.122, 3.565, 13.974], [10.406, 6.164, 13.845], [6.146, 9.188, 17.376], [3.836, 8.385, 20.397], [5.457, 9.67, 14.918], [7.608, 9.55, 11.206], [5.378, 6.816, 19.032], [1.752, 7.914, 16.733], [5.133, 4.025, 17.489], [8.886, 0.436, 17.753], [7.27, 0.107, 12.583], [1.378, 7.647, 19.138], [3.194, 2.655, 12.374], [1.24, 2.544, 15.901], [6.714, 1.374, 16.441], [5.228, 0.34, 16.304]]}, "structure_after_r2SCAN": {"cell_angstrom": [10.5, 10.5, 29.0], "elements": "O O O O O O Si O Si Si Si O O O O O Si Si Si O O O O O O Si Si Si O O O Si O O O O Si O O O O Si O O O O Si Si O O Si Si O O Si O O O O O Si Si Si Si O O O Si O O O Si O O Hf O O Hf O Hf O O O Hf O Hf O O O O Hf O Hf Hf Hf Hf O O O O O O Hf O O O Hf O Hf O O O O Hf O O Hf Hf O O O Hf O O Hf O Hf O O O Hf Hf O O O Hf Hf O O O O Hf O O Sm Ti O O Sm O Sm Ti O O O Ti O Sm O O O O O O O Ti", "tags": "1011100110110100010100100110001000010111100100001000111100111110010101012111221222212211122121112112112221111211222212122112211221112212211122211111111111111111111111", "positions_angstrom": [[7.953, 2.48, 9.966], [5.072, 6.774, 6.409], [5.771, 5.852, 9.677], [7.415, 4.622, 11.254], [1.972, 7.886, 11.666], [7.881, 7.636, 6.071], [1.552, 8.604, 6.414], [6.245, 8.348, 10.803], [4.302, 5.194, 9.644], [4.148, 9.952, 6.246], [0.136, 10.104, 11.508], [3.51, 6.01, 10.774], [2.979, 3.093, 6.316], [8.64, 10.272, 15.067], [3.766, 5.393, 8.138], [9.77, 1.144, 8.503], [4.413, 2.364, 6.547], [4.884, 8.42, 14.205], [8.202, 1.289, 8.907], [4.177, 3.66, 10.036], [1.189, 4.68, 7.898], [5.832, 3.13, 6.239], [3.579, 8.954, 13.4], [2.469, 7.542, 7.278], [9.342, 5.638, 5.35], [2.009, 6.373, 11.171], [8.573, 0.964, 16.215], [9.357, 4.074, 5.797], [6.7, 7.83, 8.263], [0.802, 9.751, 7.278], [1.138, 6.486, 9.816], [0.252, 5.694, 8.759], [4.373, 0.968, 5.699], [9.897, 6.681, 7.758], [2.63, 5.498, 5.815], [8.148, 6.835, 10.154], [3.447, 0.871, 8.7], [10.045, 1.064, 11.944], [0.697, 10.031, 9.987], [5.796, 2.394, 11.489], [9.343, 5.839, 12.274], [7.42, 2.819, 6.519], [1.883, 1.278, 8.517], [1.695, 5.265, 19.721], [0.444, 3.66, 5.709], [4.423, 2.023, 8.136], [1.805, 4.212, 6.441], [0.62, 0.262, 8.517], [9.395, 9.039, 11.61], [3.784, 10.035, 7.839], [9.432, 7.019, 6.218], [6.34, 7.835, 6.685], [8.737, 3.659, 17.587], [9.738, 4.836, 9.732], [6.622, 7.21, 9.73], [1.509, 5.434, 12.404], [8.34, 2.939, 5.111], [7.462, 1.465, 7.452], [1.366, 7.587, 14.196], [3.847, 0.966, 10.274], [4.229, 2.373, 11.045], [8.741, 5.492, 10.808], [3.924, 4.392, 16.955], [3.541, 6.37, 6.864], [8.438, 3.956, 7.195], [7.735, 10.423, 9.625], [2.795, 9.296, 5.541], [7.269, 2.983, 11.346], [5.598, 9.187, 6.121], [1.162, 9.915, 12.772], [0.24, 7.899, 5.675], [2.059, 8.614, 13.093], [8.277, 3.093, 21.691], [3.535, 5.852, 17.545], [3.462, 6.644, 19.466], [8.444, 6.492, 18.113], [8.276, 10.094, 21.692], [4.438, 1.34, 22.188], [5.842, 7.408, 13.435], [1.772, 6.589, 23.283], [8.32, 1.342, 23.648], [10.804, 6.591, 21.889], [10.804, 3.09, 21.891], [8.786, 2.975, 19.495], [3.067, 4.839, 23.659], [1.773, 3.089, 23.284], [0.324, 4.7, 14.663], [1.944, 9.966, 15.96], [4.219, 1.488, 20.069], [8.32, 4.841, 23.646], [7.027, 3.088, 23.278], [1.755, 0.141, 18.758], [9.69, 4.84, 22.176], [10.516, 3.741, 16.562], [5.439, 3.007, 19.285], [7.444, 6.32, 19.798], [0.626, 1.339, 23.704], [9.408, 2.109, 15.403], [4.361, 0.475, 17.724], [5.88, 1.338, 23.709], [9.738, 1.244, 20.06], [7.67, 4.391, 15.249], [1.773, 10.088, 23.284], [0.626, 4.84, 23.705], [3.026, 6.592, 21.702], [3.727, 4.401, 15.39], [8.786, 1.14, 13.433], [9.464, 5.013, 20.062], [2.595, 1.084, 16.661], [10.803, 10.089, 21.892], [6.971, 4.464, 19.564], [0.561, 3.04, 18.534], [5.551, 10.089, 21.896], [7.027, 6.588, 23.277], [3.067, 1.342, 23.66], [5.88, 8.338, 23.709], [2.156, 3.437, 19.674], [9.69, 1.34, 22.176], [10.368, 8.408, 17.552], [3.025, 3.094, 21.701], [8.278, 6.593, 21.691], [10.58, 6.529, 18.946], [9.161, 6.965, 14.574], [3.068, 8.341, 23.658], [4.439, 8.339, 22.186], [6.698, 6.707, 16.123], [7.247, 4.947, 16.981], [5.88, 4.839, 23.709], [8.319, 8.34, 23.646], [9.654, 8.281, 20.015], [3.585, 10.062, 19.367], [10.315, 9.969, 19.004], [0.626, 8.338, 23.706], [5.551, 3.089, 21.896], [4.217, 4.633, 20.056], [7.027, 10.088, 23.278], [9.691, 8.339, 22.176], [8.005, 2.79, 12.773], [0.484, 5.634, 17.195], [4.125, 1.4, 15.441], [5.551, 6.588, 21.894], [4.438, 4.839, 22.188], [3.025, 10.095, 21.702], [3.267, 3.195, 17.958], [7.336, 5.842, 13.686], [5.356, 7.746, 17.146], [4.248, 7.723, 15.555], [3.788, 8.46, 17.936], [8.48, 8.294, 16.3], [7.066, 1.991, 19.241], [2.342, 3.62, 13.902], [10.588, 6.184, 13.701], [6.397, 9.179, 17.151], [4.307, 8.378, 20.217], [5.673, 9.757, 14.708], [7.64, 9.503, 11.187], [5.77, 6.777, 18.791], [2.018, 7.845, 16.56], [5.486, 3.987, 17.384], [9.186, 0.344, 17.574], [7.349, 0.13, 12.512], [1.76, 7.656, 19.088], [3.273, 2.583, 12.284], [1.521, 2.594, 15.853], [7.006, 1.397, 16.32], [5.49, 0.39, 16.118]]}, "notes_on_the_results": {"known_limit": "Where our DFT code holds a lanthanide's 4f shell in the core, it uses pslibrary's PAW files with an added f projector. That projector was set by agreement with VASP, so a repeat in VASP isn't wholly independent. "}, "run_times": ["melt and quench of 2 cells with the learned potential PET-MAD, 64 runs (166 atoms): 2,433 to 7,972 s each on 4 vCPUs (AMD EPYC, Intel Xeon).", "r²SCAN relaxation in our DFT code, 128 runs (166 atoms): 126 to 1,040 s each on 16 vCPUs (AMD EPYC, Intel Xeon).", "HSE06 single point in our DFT code, 4 runs (166 atoms): 474 to 921 s each on 16 vCPUs (AMD EPYC)."]}